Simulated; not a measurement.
{"formula": "KCaZnBr5", "space_group": "C2/c", "property": "band gap", "method": {"name": "HSE06, without phonons or spin–orbit coupling, but for the values that name the coupling", "program": "dft"}, "notes": ["The change that spin–orbit coupling makes to the gap is from HSE06 made self-consistent with it."], "structure": {"cell": {"a": 9.259, "b": 12.283, "c": 10.034, "beta": 113.21}, "sites": [["K", "4e", 0, 0.3539, 0.25], ["Ca", "4a", 0, 0, 0], ["Zn", "4e", 0, 0.6835, 0.25], ["Br", "4e", 0, 0.0947, 0.25], ["Br", "8f", 0.129, 0.2103, 0.6283], ["Br", "8f", 0.1765, 0.4304, 0.9439]], "relaxed_in": "r²SCAN+rVV10", "starting_structure": "a calculated one from the Alexandria database"}, "values": {"band_gap_eV": 5.08, "gap_type": "direct", "valence_top_at": "Γ", "conduction_bottom_at": "Γ", "least_direct_gap_eV": 5.08, "band_gap_with_spin_orbit_eV": 4.96, "least_direct_gap_with_spin_orbit_eV": 4.96}, "ground_state": {"method": "r²SCAN+rVV10", "program": "dft", "energy_above_hull_meV_per_atom": 26, "band_gap_eV": 4.37, "magnetic_order": "none"}, "notes_on_the_results": {"on_the_method": {"known_error": "In our tests on ten ionic halides to which it gave 4 to 6 eV, HSE06 was 1.1 to 2.6 eV narrower than the measured band gap."}}, "run_times": {"this_property": ["HSE06 single point with band energies, 2 runs (16 atoms): 21 s (9 k-points, bands at 5 k-points) and 26 s (12 k-points, bands at 4 k-points) on 16 vCPUs (Intel Xeon).", "r²SCAN+SOC single point with band energies (16 atoms, 16 k-points, with a search for the band edges over many further k-points): 14 s on 16 vCPUs (AMD EPYC).", "HSE06+SOC single point (16 atoms, 9 k-points): 1.8 min on 16 vCPUs (Intel Xeon).", "r²SCAN single point (16 atoms, 3×3×3 k-mesh): 15 s on 4 vCPUs (Intel Xeon).", "r²SCAN single point (16 atoms, 84 k-points): 15 s on 16 vCPUs (Intel Xeon).", "r²SCAN single point with band energies (16 atoms, 3×3×3 k-mesh, bands at 51 k-points): 16 s on 16 vCPUs (Intel Xeon).", "r²SCAN single point with band energies (16 atoms, 3×3×3 k-mesh, bands at 5 k-points): 23 s on 4 vCPUs (Intel Xeon).", "Together these used 55 vCPU-minutes."]}}